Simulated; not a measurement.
{"formula": "SnS2", "space_group": "R-3m", "property": "point defect", "of": {"defect": "N on S's site", "site": ["S", "6c", 0, 0, 0.1385]}, "method": {"name": "r²SCAN+rVV10 supercell at one k-point, searched from several starting structures in PBEsol, corrected for its size, and set against HSE06's band edges", "program": "VASP 6.6.1, with our DFT code for the band edges and the permittivity, and pydefect 0.10.1 for the correction", "known_error": "Twenty-four acceptors' levels were 0.26 eV from measured ones on average, and mostly too deep; formation energies were 0.5 eV off for Schottky and Frenkel pairs, nearly all in halides, and a like calculation of neutral oxygen vacancies was 0.8 eV off."}, "notes": ["Charges from +3 to −1 were calculated, in a supercell of 63 atoms whose images lie 9.7 Å apart. There, at one mean-value k-point, away from Γ, VASP relaxed 17 defect structures with PBEsol, and then, with r²SCAN+rVV10, the best at each charge that the defect held. A relaxation stops, often at its first step in the second functional, once it is predicted to gain under 4 meV more in the first or 8 meV in the second, and that gain is counted. One that runs out of steps may have up to 50 meV left. The size correction (after Kumagai and Oba) uses a static permittivity of 5.6 to 16.9 by axis. Of three sites it is on the one that is lowest at a charge of −1, by 0.00 and 0.03 eV in PBEsol. Its other charges were started only there, and on another site its levels may differ.", "N₂ is taken as no richer than at 1000 K and 1 bar, and all else is at 0 K.", "The remaining notes are on the crystal's structure and ground state.", "The gap in r²SCAN+rVV10 is typically 20 to 30% too narrow, by our tests."], "caution": "Some of these results are doubtful; see the notes after them.", "structure": {"cell": {"a": 3.661, "c": 53.699}, "sites": [["Sn", "3a", 0, 0, 0], ["Sn", "6c", 0, 0, 0.4445], ["S", "6c", 0, 0, 0.1385], ["S", "6c", 0, 0, 0.2494], ["S", "6c", 0, 0, 0.3606]], "relaxed_in": "r²SCAN+rVV10", "starting_structure": "a calculated one from the Materials Cloud three-dimensional crystals database, as copied in the data set Massive Atomic Diversity"}, "values": {"host_band_gap_eV": 2.27, "stable_charges": [2, 1, 0, -1], "transition_levels": [{"charges": "+2/+1", "above_valence_band_eV": 0.27, "below_conduction_band_eV": 2.0}, {"charges": "+1/0", "above_valence_band_eV": 0.72, "below_conduction_band_eV": 1.54}, {"charges": "0/-1", "above_valence_band_eV": 1.34, "below_conduction_band_eV": 0.92}], "formation_energy_with_fermi_level_at_valence_band_top_eV": {"+2": 2.21, "+1": 2.48, "0": 3.2, "-1": 4.54}, "formation_energy_with_fermi_level_in_mid_gap_eV": 3.2, "growth_for_these_energies": {"favours_the_defect": "most", "chemical_potentials_from_elements_at_0_K_eV": {"N": -1.03, "S": -0.52}, "in_equilibrium_with": ["N₂ gas at 1000 K and 1 bar", "solid Sn₂S₃ from the Materials Project"]}, "unpaired_electrons": {"+2": 1, "+1": 0, "0": 1, "-1": 0}, "capture_of_a_carrier": {"charge_before": -1, "captures": "hole", "zero_phonon_line_eV": 1.34, "relaxation_energy_eV": 0.57, "mean_phonon_energy_meV": 27, "huang_rhys_factor": 21.5, "classical_barrier_to_nonradiative_capture_eV": 0.26, "emission_peak_if_radiative_eV": 0.77, "emission_width_at_300_K_eV": 0.42}}, "ground_state": {"method": "r²SCAN+rVV10", "program": "our DFT code", "energy_above_hull_meV_per_atom": 0, "magnetic_order": "none"}, "notes_on_the_results": {"notes": ["Aligned by the mean electrostatic potential, HSE06's valence-band top lies 0.39 eV below r²SCAN+rVV10's, and its conduction-band bottom 0.19 eV above r²SCAN+rVV10's, whose gap is 1.69 eV with the supercell's settings. These values leave out spin–orbit coupling, which hardly changes the ground state's gap. Unless it is said below, a deep level stays put while those edges move, so its depth changes by that edge's shift.", "At a charge of +2 the hole has a wide orbital made of the band's own states, so that hole's energy is counted from the valence-band top, and moves with it from r²SCAN to HSE06.", "At a charge of −1, it has 3 Sn at 2.12 Å, where S had 3 Sn at 2.57 Å, and lies 0.6 Å off the site. At a charge of 0, with one unpaired electron and 76% of the atoms' spin on one N, it has 3 Sn at 2.19 Å, where S had 3 Sn at 2.57 Å, and lies 0.7 Å off the site. At a charge of +1, it has 1 S at 1.67 Å and 2 Sn at 2.12 Å, where S had 3 Sn at 2.57 Å (of which 1 Sn is now 3.43 Å away), and lies 2.4 Å off the site. At a charge of +2, with one unpaired electron and 54% of the atoms' spin on one N and one S, it has 1 S at 1.65 Å and 2 Sn at 2.15 Å, where S had 3 Sn at 2.57 Å (of which 1 Sn is now 3.52 Å away), and lies 2.5 Å off the site.", "At a charge of −1 the defect can capture a hole from the valence-band top, which frees 1.34 eV. The atoms then move, by 2.7 amu^½ Å in mass-weighted distance, and give 0.57 eV to phonons, so the emission peaks at 0.77 eV. Of that relaxation, 0.16 eV is the correction for the cell's size, mostly for the ions' polarisation beyond it. The motion and its forces are only those within the cell. By the forces that set off that motion, the phonons' mean energy is 27 meV, and so the Huang–Rhys factor is 22. That makes the band 0.29 eV wide at half its height in the cold, and 0.42 eV at 300 K. The two states' parabolas cross 0.26 eV up, which is the classical barrier to capture without light. Any error in HSE06's gap passes into these energies. Stiff modes rule the phonons' mean energy, so the Huang–Rhys factor is a lower bound. In our tests in GaN, this method's emission peaks were 0.15 to 0.9 eV too low.", "That near the valence-band top, and at so high a charge, (+2/+1) may not lie in the gap at all, given the error of the correction for the cell's size.", "At a charge of +1 and +2 it has moved so far that it is really an interstitial beside a vacancy. Only the nearest neighbours are listed, so longer bonds may be left out."]}, "run_times": {"this_property": ["Our DFT code, r²SCAN single point, 2 runs (9 atoms): 4 s (49 k-points) and 8 s (200 k-points) on 4 vCPUs (AMD EPYC).", "Our DFT code, r²SCAN single point with band energies, 3 runs (9 atoms): from 6 s (49 k-points, bands at 28 k-points) to 8 s (49 k-points, bands at 39 k-points) on 4 vCPUs (AMD EPYC), summing to 21 s.", "Our DFT code, HSE06 single point with band energies (9 atoms, 49 k-points, bands at 2 k-points): 26 s on 16 vCPUs (AMD EPYC).", "Our DFT code, r²SCAN DFPT Γ-point phonons, permittivity and Born charges with their ground state (9 atoms, 100 k-points, further k-points of its own for the field's response): 23 s on 16 vCPUs (AMD EPYC).", "pydefect, finite-size charge corrections, 18 runs: 2 to 5 s each on 4 vCPUs, summing to 57 s.", "Its runs, timed or not, include those on the perfect crystal, and any on an element, but not those behind its hull of competing phases."]}}